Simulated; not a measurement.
{"stack_from_the_bottom_up": "Ru(0001) | 4 atomic planes of HfN(001) | Ru(0001)", "subject": "The electrical resistance and the adhesion of a thin crystalline layer between two conductors, as at the floor of a via in a chip's wiring.", "series": ["Conductors on both sides of 4 atomic planes of HfN(001) (what changes is the conductor, and with it the match of the lattices)", "Liners between two crystals of Ru(0001) (what changes is the liner, which is one sheet, a film of about 1 nm, or a few such films)"], "method": {"structure": "Plane-wave PAW r²SCAN in our DFT code, at 0 K, with a smooth cutoff centred on 510 eV and no spin–orbit coupling. The slab has 74 atoms and 31 Å², with vacuum beyond it and a dipole correction. Its crystals share one plane lattice, at which each bulk was relaxed along the normal. Each lead's outer planes keep that bulk's spacing, and the upper ones move as one block. The rest was relaxed with 28 k-points in the plane and 0.2 eV of Gaussian smearing, without spin.", "search": "The learned potentials PET-MAD-XS and PET-MAD proposed forms, in 360 relaxations and short anneals. Those varied each crystal's translation and twin, and the number of each lead's atoms at its face (by whole formula units), which come from or go to its bulk. 2 of 2 independent searches ended within 0.01 J/m² of PET-MAD's lowest. r²SCAN relaxed 6 forms, and the lowest that kept both leads' crystals whole is given. The faces, their terminations and orientation, and the repeat were chosen, and not searched. The interfaces were kept sharp, so mixing and reaction weren't tried.", "resistance": "Landauer transmission at zero bias between two semi-infinite perfect crystals, from plane-wave PAW DFT in our DFT code, in r²SCAN, PBEsol and LAK (the meta-GGA of Lebeda, Aschebrock and Kümmel), all on one structure. The junction's potential comes from a slab of 129 atoms, with about 15 Å or more of each crystal, k-points that span 38 Å or more, a Gaussian smearing of 0.1 eV and no search for lower electronic states. Each crystal's potential comes from a bulk run of its own. The plane waves fade out smoothly around 510 eV in r²SCAN, 480 eV in PBEsol and 570 eV in LAK. The conductance per area, G, is averaged over the electrons' energies at 300 K, with the atoms at rest, and is summed over 156 inequivalent k-points in r²SCAN, on a fixed mesh of 22×14. With G₁ and G₂ the perfect crystals' ballistic conductances, the specific resistance is 1/G − (1/G₁ + 1/G₂)/2, a formula that takes the arriving electrons' directions to be randomised. 1 fΩ m² is 10⁻¹⁵ Ω m².", "adhesion": "The work of adhesion parts two materials. A bare lead is left with a perfect, pure face, for which any atoms come from or go to its bulk, and a film stays on its other side. The stack has the same layers from both ends, so only its upper side was parted. Each half keeps the stack's plane lattice, and was shaken and relaxed by r²SCAN, with no search for reconstructions. The energies are single points with 56 k-points and 0.15 eV of smearing, extrapolated to none, each with a search for lower electronic states, which tries other magnetic orders in r²SCAN only. PBEsol and RPBE use r²SCAN's structures, scaled evenly to their own mean volume of the two leads."}, "checks_and_errors": {"resistance": "This method missed its lab check. On sharp joins of 27 pairs of elemental metals, the main method differed from the resistances measured in cold, mostly sputtered multilayers by a factor of 1.8 on average, with 16 too high, and several off by over threefold. A magnet counted by a quarter of the sum of its two spins' resistances. Without the 4 pairs that mix most in those samples the mean factor was 1.6. Where two pairs' measurements differ by over 75%, it ordered them rightly 83% of the time. Through a layer of h-BN it was many orders of magnitude under the one measurement, whose transferred sheet may not have been in clean contact. We found no usable measurement for a conducting liner, a residue or a compound's join. As a second code, SIESTA with TBtrans repeated 88 of our smaller junctions in PBEsol, on the same structures and by the same formula. Of those, 53 had a liner or residue, and 81 were drawn at random. It gave no result on 2 more. It hadn't finished 2 more. Our DFT code's whole resistance differed from SIESTA's by a median 1.9%, and by at most 17%.", "adhesion": "Works of adhesion missed our lab check, on 12 similar pairs, nearly all with Cu. Clean cells at 0 K differed from the measurements, most of which were made hot, by 99% of their size on average (10 too high).", "our_tests_of_these_stacks": "In 12 stacks, longer leads with refined k-points moved the resistance by under 4%, but by 9% through graphene. In eight, denser k-points moved the work by under 1%. Relaxing 4 Å more of each lead moved the work by up to 3%, and the resistance by up to 4% in six joins and by 5, 9 and 21% through three crystalline films. In 11 such stacks drawn at random, a search of twice the effort from another seed found a form over 0.01 J/m² lower once, by 0.08 J/m². The match matters more: Mo(001) | TiN(001) | Mo(001) had about three times the resistance and twice the adhesion with Mo[100] along TiN[110], atom for atom, as with their cube axes aligned, at 8:9 cells.", "limits": "The film has no vacancies or grain boundaries, and its atoms are at rest, so it lacks a real film's own resistivity, and its resistance needn't rise with its thickness. A real liner is often amorphous, off its formula or oxidised. A small repeat has no widely spaced misfit dislocations, and fixes the crystals' orientation and strain."}, "layers_in_r²SCAN": {"lower Ru": {"crystal": "hcp", "surface_cells": 5, "principal_strains_in_the_plane_percent": [0.1, -1.1], "strain_along_the_normal_percent": 0.3}, "HfN": {"crystal": "rock salt", "surface_cells": 3, "principal_strains_in_the_plane_percent": [2.3, -0.3], "height_from_its_lowest_atom_to_its_highest_A": 7.17, "mean_and_largest_distance_of_an_atom_from_its_crystal's_site_A": [0.08, 0.21], "least_angle_between_its_closest_rows_of_metal_atoms_and_those_of_the_crystal_below_deg": 14}, "upper Ru": {"crystal": "hcp", "surface_cells": 5, "principal_strains_in_the_plane_percent": [0.1, -1.1], "strain_along_the_normal_percent": 0.3, "least_angle_between_its_closest_rows_of_metal_atoms_and_those_of_the_crystal_below_deg": 14}, "atoms_added_to_the_lower_and_the_upper_lead's_perfect_face": [0, 0]}, "resistance": {"by_method": {"r²SCAN": {"specific_resistance_fOhm_m2": 3.35, "conductance_per_fOhm_m2": 0.2537, "perfect_crystal's_ballistic_conductance_per_fOhm_m2": 1.7, "percent_of_channels_reflected": 85.1, "change_in_the_resistance_on_every_other_k_point_percent": -4.7}, "PBEsol": {"specific_resistance_fOhm_m2": 3.04, "conductance_per_fOhm_m2": 0.2756, "perfect_crystal's_ballistic_conductance_per_fOhm_m2": 1.69, "percent_of_channels_reflected": 83.6, "change_in_the_resistance_on_every_other_k_point_percent": -3.5}, "LAK": {"specific_resistance_fOhm_m2": 3.58, "conductance_per_fOhm_m2": 0.2402, "perfect_crystal's_ballistic_conductance_per_fOhm_m2": 1.71, "percent_of_channels_reflected": 85.9, "change_in_the_resistance_on_every_other_k_point_percent": -5.9}}, "range_across_methods_as_percent_of_their_mean": 16.3, "what_it_adds_to_a_via_of_10_by_10_nm_in_r²SCAN_ohm": 33.5}, "adhesion": {"HfN | upper Ru": {"work_of_adhesion_J_m2": {"r²SCAN": 2.68, "PBEsol": 2.67, "RPBE": 1.98}, "work_functions_of_the_parted_faces_in_r²SCAN_eV": {"lower half": 2.17, "upper half": 4.98}}}, "with_copper_for_comparison": {"Cu(111) | 4 atomic planes of HfN(001) | Cu(111)": {"specific_resistance_fOhm_m2": {"r²SCAN": 3.19, "PBEsol": 2.85, "LAK": 3.44}, "work_of_adhesion_J_m2": {"r²SCAN": 1.97, "PBEsol": 1.92, "RPBE": 1.28}}}, "bonds_and_charges_in_r²SCAN": {"lower Ru | HfN": {"spacing_of_the_two_first_layers_A": 2.5, "their_ranges_of_heights_A": [0.42, 0.33], "pairs_of_the_two_materials": {"Ru-N": {"shortest_A": 2.4, "within_2.59_A": {"per_nm2": 6.4, "mean_A": 2.41}}, "Ru-Hf": {"shortest_A": 2.56, "within_3.48_A": {"per_nm2": 35.1, "mean_A": 3.04}}}, "atoms_at_the_interface": {"lower Ru": {"Ru": {"atoms": 5, "mean_bader_charge_e": -0.22}}, "HfN": {"Hf": {"atoms": 3, "mean_bader_charge_e": 2.09}, "N": {"atoms": 3, "mean_bader_charge_e": -1.85}}}}, "HfN | upper Ru": {"spacing_of_the_two_first_layers_A": 2.5, "their_ranges_of_heights_A": [0.33, 0.47], "pairs_of_the_two_materials": {"N-Ru": {"shortest_A": 2.34, "within_2.59_A": {"per_nm2": 6.4, "mean_A": 2.41}}, "Hf-Ru": {"shortest_A": 2.56, "within_3.48_A": {"per_nm2": 35.1, "mean_A": 3.04}}}, "atoms_at_the_interface": {"HfN": {"Hf": {"atoms": 3, "mean_bader_charge_e": 2.09}, "N": {"atoms": 3, "mean_bader_charge_e": -1.85}}, "upper Ru": {"Ru": {"atoms": 5, "mean_bader_charge_e": -0.22}}}}, "the leads' deeper relaxed planes": {"lower Ru": {"Ru": {"atoms": 10, "mean_bader_charge_e": 0.01}}, "upper Ru": {"Ru": {"atoms": 10, "mean_bader_charge_e": 0.01}}}, "net_bader_charge_e_per_nm2": {"lower Ru": -3.2, "HfN": 6.3, "upper Ru": -3.2}}, "structure": {"about": "The relaxed slab. Its first 10 atoms and its next 10 are perfect crystal, which the lower and the upper lead continue.", "cell_A": [[4.6311, 0.0, 0.0], [-2.3156, 6.7699, 0.0], [0.0, 0.0, 43.0]], "atoms_A": [["Ru", 0.002, 0.0, 8.637], ["Ru", 0.002, 2.708, 8.637], ["Ru", 0.002, 5.416, 8.637], ["Ru", 2.318, 1.354, 8.637], ["Ru", 2.318, 4.062, 8.637], ["Ru", -1.546, 5.416, 6.5], ["Ru", 0.769, 1.354, 6.5], ["Ru", 0.769, 4.062, 6.5], ["Ru", 3.085, 0.0, 6.5], ["Ru", 3.085, 2.708, 6.5], ["Ru", 2.317, 1.759, 33.319], ["Ru", 0.001, 5.821, 33.319], ["Ru", 0.001, 3.113, 33.319], ["Ru", 0.001, 0.405, 33.319], ["Ru", 2.317, 4.467, 33.319], ["Ru", 3.084, 0.405, 35.455], ["Ru", 0.768, 4.467, 35.455], ["Ru", 0.768, 1.759, 35.455], ["Ru", -1.547, 5.821, 35.455], ["Ru", 3.084, 3.113, 35.455], ["Ru", -1.56, 5.352, 14.96], ["Ru", 0.747, 1.425, 15.258], ["Ru", 0.764, 4.056, 14.835], ["Ru", 0.747, 6.688, 15.234], ["Ru", 3.072, 2.77, 14.955], ["Ru", 4.618, 0.018, 13.016], ["Ru", -0.007, 2.664, 12.879], ["Ru", -0.008, 5.455, 12.882], ["Ru", 2.302, 1.333, 13.014], ["Ru", 2.329, 4.06, 12.798], ["Ru", -1.547, 5.439, 10.758], ["Ru", 0.782, 1.333, 10.782], ["Ru", 0.757, 4.06, 10.765], ["Ru", 3.098, 0.016, 10.78], ["Ru", 3.084, 2.682, 10.758], ["Hf", 0.675, 4.061, 17.39], ["Hf", -1.632, 6.315, 17.46], ["Hf", 2.999, 1.8, 17.449], ["N", 0.698, 6.315, 17.633], ["N", 0.698, 1.802, 17.623], ["N", 3.015, 4.057, 17.724], ["Hf", 0.694, 6.311, 19.853], ["Hf", 0.696, 1.806, 19.84], ["Hf", 3.011, 4.058, 19.855], ["N", 3.011, 1.799, 19.752], ["N", 0.695, 4.058, 19.788], ["N", -1.62, 6.316, 19.769], ["Hf", 3.01, 1.802, 22.095], ["Hf", 0.696, 4.054, 22.114], ["Hf", -1.621, 6.32, 22.094], ["N", 3.009, 4.061, 22.2], ["N", 0.696, 6.313, 22.176], ["N", 0.695, 1.802, 22.166], ["Hf", 3.0, 4.061, 24.504], ["Hf", 0.683, 6.316, 24.489], ["Hf", 0.675, 1.8, 24.561], ["N", -1.618, 6.314, 24.307], ["N", 3.016, 1.805, 24.227], ["N", 0.698, 4.058, 24.333], ["Ru", 3.071, 0.462, 27.0], ["Ru", 0.748, 4.403, 26.651], ["Ru", 0.763, 1.765, 27.118], ["Ru", -1.57, 5.907, 26.758], ["Ru", 3.071, 3.046, 26.993], ["Ru", 2.328, 1.76, 29.155], ["Ru", -0.014, 5.799, 28.945], ["Ru", -0.009, 3.156, 29.074], ["Ru", -0.008, 0.366, 29.074], ["Ru", 2.301, 4.484, 28.938], ["Ru", 3.082, 0.379, 31.195], ["Ru", 0.782, 4.484, 31.171], ["Ru", 0.756, 1.76, 31.19], ["Ru", -1.536, 5.802, 31.178], ["Ru", 3.083, 3.136, 31.198]]}, "run_times": ["r²SCAN relaxation of a bulk crystal, in our DFT code (2 atoms): 8 s on 8 vCPUs (AMD EPYC).", "r²SCAN relaxation of a bulk crystal, in our DFT code (2 atoms): 9 s on 16 vCPUs (AMD EPYC 9755).", "r²SCAN relaxation of the bulk crystals on their common plane lattice, in our DFT code (2 atoms): 32 s on 16 vCPUs (AMD EPYC).", "search for the stack's forms with the learned potentials PET-MAD-XS and PET-MAD, 2 runs (74 atoms): 399 to 409 s each on 16 vCPUs (AMD EPYC, Intel Xeon).", "r²SCAN relaxation of the stack, in our DFT code, 6 runs (72 to 74 atoms): 240 to 5,400 s each on 16 vCPUs (AMD EPYC, Intel Xeon).", "r²SCAN single point of a strained bulk crystal, in our DFT code (2 atoms): 46 s on 16 vCPUs (Intel Xeon).", "r²SCAN single point, in our DFT code, in which at least one calculation stopped for want of memory: 927 s on 16 vCPUs (Intel Xeon).", "r²SCAN single point, in our DFT code (74 atoms): 1,985 s on 32 vCPUs (AMD EPYC 9755).", "r²SCAN relaxation of one of the parted halves, in our DFT code, 2 runs (25 to 49 atoms): 108 to 478 s each on 16 vCPUs (Intel Xeon).", "r²SCAN single point, in our DFT code, 2 runs (25 to 49 atoms): 354 to 3,122 s each on 16 vCPUs (AMD EPYC, Intel Xeon).", "PBEsol relaxation of a bulk crystal, in our DFT code (2 atoms): 10 s on 8 vCPUs (AMD EPYC).", "PBEsol single point, in our DFT code, 2 runs (25 to 49 atoms): 414 to 1,401 s each on 16 vCPUs (Intel Xeon).", "RPBE relaxation of a bulk crystal, in our DFT code (2 atoms): 10 s on 8 vCPUs (AMD EPYC).", "RPBE single point, in our DFT code, 2 runs (25 to 49 atoms): 222 to 494 s each on 16 vCPUs (Intel Xeon).", "PBEsol single point, in our DFT code, in which at least one calculation stopped for want of memory: 434 s on 16 vCPUs (Intel Xeon).", "PBEsol single point, in our DFT code (74 atoms): 37 s on one H100.", "RPBE single point, in our DFT code, in which at least one calculation stopped for want of memory: 221 s on 16 vCPUs (AMD EPYC).", "RPBE single point, in our DFT code (74 atoms): 34 s on one H100.", "r²SCAN transmission in our DFT code (129 atoms): 68 s on one H100.", "PBEsol transmission in our DFT code (129 atoms): 73 s on one H100.", "LAK transmission in our DFT code (129 atoms): 72 s on one H100."]}